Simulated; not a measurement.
{"formula": "LaCu2Al3", "space_group": "P6/mmm", "property": "relaxed structure and formation energy", "method": {"name": "r²SCAN", "program": "dft", "known_error": "On alloys and other crystals with few anions or none in our tests, it missed measured formation enthalpies by 0.05 eV per atom and volumes by 1.5% on average. Its competing phases and elements may have used any of our builds. Put on one zero, their energies agreed within 0.13 meV per atom in nine of ten, but about one magnetic run in fifty ended in another state."}, "notes": ["A learned potential took the relaxation's first steps, and DFT finished it. No distortion of lower symmetry was looked for, except any that an order of spins or orbitals brings, so the crystal may be unstable against one.", "The hull is built from a list of measured and predicted phases of these elements, in the same method. Most of those were relaxed by a learned potential and then loosely by DFT, which in a few left the potential's cell as it was.", "In our tests the cohesive energies of 22 transition metals missed by 0.4 eV per atom on average, and a compound carries its elements' errors in proportion.", "The states at the Fermi level are averaged over about 0.1 eV.", "The formation energy is relative to double hcp La, fcc Cu and fcc Al.", "Our list of phases has no other structure of this formula, so none was compared."], "structure": {"cell": {"a": 5.455, "c": 4.102}, "sites": [["La", "1a", 0, 0, 0], ["Cu", "2c", "1/3", "2/3", 0], ["Al", "3g", 0.5, 0, 0.5]], "relaxed_in": "r²SCAN", "before_relaxation": {"source": "a calculated one from the Open Quantum Materials Database", "space_group": "P6/mmm", "cell": {"a": 5.473, "c": 4.105}, "sites": [["La", "1a", 0, 0, 0], ["Cu", "2c", "1/3", "2/3", 0], ["Al", "3g", 0.5, 0, 0.5]]}}, "values": {"formation_energy_eV_per_atom": -0.484, "energy_above_hull_meV_per_atom": 0, "cohesive_energy_eV_per_atom": 4.23, "band_gap_eV": 0.0, "states_at_fermi_level_per_eV_per_atom": 0.3, "unenhanced_sommerfeld_coefficient_mJ_per_K2_per_mol_of_atoms": 0.71, "density_g_per_cm3": 5.45, "volume_Å3_per_atom": 17.62, "magnetic_order": "none", "dimensions_of_bonding": 3, "is_polar": false, "nearest_neighbours_Å": {"Cu–Al": 2.59, "La–Cu": 3.15}, "neighbours": {"La": "6 Cu at 3.15 Å and 12 Al at 3.41 Å", "Cu": "6 Al at 2.59 Å, 3 La at 3.15 Å and 3 Cu at 3.15 Å", "Al": "4 Cu at 2.59 Å, 4 Al at 2.73 Å and 4 La at 3.41 Å [icosahedron]"}, "lowest_mixture_of_other_formulas": [{"formula": "LaCuAl3", "space_group": "I4mm", "share_of_atoms": 0.455, "formation_energy_eV_per_atom": -0.513, "structure_is_from": "the Materials Project"}, {"formula": "La2Cu5Al5", "space_group": "Pmmm", "share_of_atoms": 0.364, "formation_energy_eV_per_atom": -0.451, "structure_is_from": "Alexandria"}, {"formula": "LaCu6Al5", "space_group": "Fddd", "share_of_atoms": 0.182, "formation_energy_eV_per_atom": -0.406, "structure_is_by_analogy": true}], "energy_above_that_mixture_meV_per_atom": -13}, "notes_on_the_results": {"notes": ["The relaxed crystal is itself among the listed phases, one built by analogy with a form of TbCu₂Al₃.", "No lower state came from starting with parallel or opposed spins."]}, "run_times": {"relaxation_and_ground_state": ["The learned potential PET-MAD, first guess at the structure, which DFT may not use (6 atoms): 10 s on 4 vCPUs (Intel Xeon).", "r²SCAN single point, 10 runs: from 5 s (6 atoms, 480 k-points, light settings) to 13 s (6 atoms, 441 k-points, spin-polarised, light settings) on 4 vCPUs, summing to 84 s.", "r²SCAN single point, 2 runs (12 atoms, spin-polarised, light settings): 6 s (216 k-points) and 10 s (240 k-points) on 16 vCPUs.", "r²SCAN relaxation (6 atoms, 441 k-points, 5 steps): 10 s on 4 vCPUs (AMD EPYC).", "r²SCAN single point with band energies (6 atoms, 490 k-points, bands at 171 k-points): 8 s on 4 vCPUs (AMD EPYC).", "Together these used 12 vCPU-minutes."]}}